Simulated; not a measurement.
{"formula": "CuCl2", "space_group": "C2/m", "property": "relaxed structure and ground state", "method": {"name": "SCAN", "program": "VASP 6.6.1", "in_general": "The crystal is relaxed with density functional theory in VASP, a plane-wave PAW code, using SCAN, a meta-GGA functional, with spin. DFT starts from a learned potential's guess (PET-MAD or PET-OMat) where that lies near the starting structure, and from the starting structure too where the guess goes far. A few collinear magnetic orders are tried wherever a moment survives, and the relaxation keeps the starting symmetry unless such an order lowers it. All this is at 0 K, for perfectly ordered crystals, without zero-point energy, spin–orbit coupling, a Hubbard U or long-range dispersion forces. VASP gives the energies, forces and stresses, and our own optimiser moves the atoms and the cell, with the stress corrected for the finite cutoff."}, "structure": {"cell": {"a": 6.919, "b": 3.287, "c": 6.766, "beta": 119.2}, "sites": [["Cu", "2a", 0, 0, 0], ["Cl", "4i", 0.2769, 0, 0.7709]], "relaxed_in": "SCAN", "starting_structure": "a measured one from the Crystallography Open Database", "before_relaxation": {"space_group": "C2/m", "cell": {"a": 6.904, "b": 3.299, "c": 6.635, "beta": 119.5}, "sites": [["Cu", "2a", 0, 0, 0], ["Cl", "4i", 0.2754, 0, 0.7706]]}}, "values": {"volume_Å3_per_atom": 22.39, "density_g_per_cm3": 3.32, "formation_energy_eV_per_atom": -0.774, "band_gap_eV": 1.39, "least_direct_gap_eV": 1.47, "magnetic_order": "antiferromagnetic", "net_spin_moment_μB_per_formula_unit": 0.0, "largest_atomic_spin_moment_μB": 0.59}, "measured": ["Measured at an unlisted temperature: a = 6.904 Å, b = 3.299 Å, c = 6.635 Å and β = 119.50° (Burns and Hawthorne, American Mineralogist 78, 187, 1993; COD 9001506). The relaxed volume is 2.1% larger. In the measured cell, the relaxed fractional coordinates put every atom within 0.01 Å of its measured place."], "notes_on_the_results": {"notes": ["Relaxed CuCl₂: space group C2/m, 3 atoms in the primitive cell, 22.39 Å³ per atom, 3.32 g/cm³", "Neighbours: Cu has 6 Cl (4 at 2.27 and 2 at 3.00 Å). Cl has 3 Cu (2 at 2.27 and 1 at 3.00 Å, the nearest two 93° apart). The shortest Cu–Cu distance is 3.29 Å.", "The strongest bonds, judged by their lengths, form chains, and the shortest contact between those is Cu–Cl at 3.00 Å.", "Formation energy: −0.774 eV per atom, from fcc Cu (space group Fm-3m) and Cl₂ molecules.", "Magnetism: antiferromagnetic, with no net moment. Spins are opposed in half of the Cu–Cu pairs at 3.29 Å and in 1/4 at 3.83 Å. The spins form (1 1 −2) layers 2.4 Å apart, two up and two down. The moments within atomic spheres, whose radii are about 0.4 of each atom's shortest bond and so grow with it, are Cu ±0.59; Cl ±0.15 and 0.00 μB.", "This is the lowest state found from ten collinear starts. On the structure relaxed from parallel spins, rougher runs with fewer k-points give the states these energies in meV per Cu, by the share of Cu–Cu pairs that are opposed: this order (half at 3.30 Å, 1/4 at 3.83 Å and 3/4 at 6.13 Å), −8.0; half at 3.30 Å, 1/4 at 3.83 Å and 1/4 at 6.13 Å, −7.7; half at 3.30 Å, 3/4 at 3.83 Å and 3/4 at 6.13 Å, −7.2; none at 3.30 Å, none at 3.83 Å and all at 6.13 Å, −2.5; parallel, 0; all at 3.30 Å, half at 3.83 Å and half at 6.13 Å, +13.8. With each relaxed and with the full k-points, this state lies 8.1 meV per Cu below parallel spins. In the rougher runs, another order has nearly this one's energy, and a gap in SCAN that is about 0.4 eV narrower. The list leaves out further states, from −2.3 up.", "Band gap (SCAN): 1.39 eV, indirect. The least direct gap is 1.47 eV. That is in the zone of the magnetic cell, which is 4 times as large as the crystal's primitive cell and folds its bands."]}, "run_times": {"this_calculation": ["VASP, SCAN single point, 13 runs (light settings): from 48 s (3 atoms, 128 k-points) to 3.3 min (6 atoms, 64 k-points, spin-polarised) on 4 vCPUs (AMD EPYC), summing to 27 min.", "VASP, SCAN single point, 4 runs (spin-polarised): from 2.1 min (3 atoms, 400 k-points) to 5.2 min (12 atoms, 48 k-points, light settings) on 16 vCPUs, summing to 15 min.", "The learned potential PET-OMat, finite-difference Hessian to precondition DFT's relaxation, 6 runs: from 9 s (3 atoms) to 12 s (6 atoms) on 4 vCPUs (AMD EPYC), summing to 64 s.", "VASP, SCAN relaxation, 5 runs (spin-polarised): from 3.4 min (3 atoms, 144 k-points, 3 steps) to 19 min (6 atoms, 288 k-points, 5 steps) on 16 vCPUs, summing to 40 min.", "VASP, SCAN relaxation (12 atoms, 144 k-points, spin-polarised, 5 steps): 25 min on 32 vCPUs (Intel Xeon).", "VASP, SCAN single point with band energies (12 atoms, 144 k-points, bands at 292 k-points, spin-polarised): 18 min on 32 vCPUs (Intel Xeon).", "Together these used 40 vCPU-hours."]}}